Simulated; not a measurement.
{"fragment": "MoO2(acac)", "formula": "MoC5H7O4", "abbreviations": {"acac": "acetylacetonate, C5H7O2"}, "face": "Mo(111)", "about": "Part of a network of reactions for the thermal atomic layer deposition of Mo on itself. The slab was cut from the crystal at rev-vdW-DF2's lattice (a = 3.149 Å), and is 9.7 Å thick, with its lowest 50% of atoms held. In rev-vdW-DF2 its surface energy is 8% above that of the lowest face that was tried, (110). In rev-vdW-DF2's tests of this slab with Cl, CO and an adatom, a finer k-mesh than the energies' moved an energy of adsorption by up to 0.03 eV (1.5%), a wider cell (where the site was the same) by 0.010 eV (0.6%), and more held layers by 0.06 eV (3.7%), where the percentages are of those energies' mean size.", "method": "Plane-wave PAW DFT. rev-vdW-DF2 made the structures and vibrations, from starts that learned potentials proposed, and r²SCAN+rVV10, optB88-vdW and RPBE are single points on those structures. optB88-vdW is close kin to rev-vdW-DF2, so their agreement shows little, and RPBE has no dispersion, so it binds large fragments too weakly. A star marks what is adsorbed. Each fragment is alone in its cell on a clean face, where a film that grows is crowded and rough. Energies are electronic, with no zero-point energy unless they say so. The slab is Mo108, with its lowest 54 atoms held, in a cell of 1.55 nm² by 27.5 Å, with a dipole correction. Its k-mesh is 2×2 shifted for structures and 2×2 shifted for energies, which are extrapolated from a Gaussian smearing of 0.2 eV. Each energy had a search for lower electronic states. rev-vdW-DF2's also tested for a magnet, and the other methods have spin only where it found one. Free molecules and solids were relaxed in rev-vdW-DF2 too, in cells and meshes of their own, and each method has one cutoff for them and the slab. Atoms count as bonded within 1.22 times the sum of their covalent radii plus 0.1 Å, and hollows of different stacking aren't told apart. Wavenumbers are with the slab held still, so by the reduced mass the stretch of a bond to one of its atoms is too low, by up to about half where that atom is much the lighter.", "search": "The learned potential PET-MAD relaxed 112 starts, which were made by docking it at random sites. It then tried 96 changes to the lowest. Another learned potential relaxed 144 more starts. DFT relaxed 4 of the proposed structures.", "known_errors": ["Against 9 binding energies of H, O and small molecules on Ru, Rh and Ir, derived from measurements, the mean absolute error was 0.33 eV (29% of the mean size) in rev-vdW-DF2, 0.49 (43%) in r²SCAN+rVV10, 0.33 (29%) in optB88-vdW and 0.29 (25%) in RPBE. In rev-vdW-DF2, all of them were too strong. RPBE's error is mostly that of NH₃ and two alkanes, which it binds too weakly or not at all. In rev-vdW-DF2, 7 differences between them of over 0.2 eV (0.61 on average) were 25% off, and 100% had the right sign. So rev-vdW-DF2 missed our pass mark (0.2 eV and 25%, with differences under 50% off and 85% right in sign). Trends between faces are barely tested. No measured case had a halogen, a precursor or a large ligand, or was on Mo or a compound.", "In all 26 whole reactions that were checked against tabulated enthalpies (of metal halides, carbonyls and RuO₄), all four methods put the way from the gaseous precursor to the film too far uphill, by a mean 1.6 to 1.9 eV a molecule (47% to 57% of the mean size). Their spread doesn't show this error, and how it's shared among the steps is unknown.", "A random 75 early fragments were searched again, about three times as hard and from another seed. In rev-vdW-DF2 that found a state over 0.1 eV lower (3% of a mean formation energy) in 6 of them, by at most 0.8 eV. The larger ones among them had had about 50 to 65 starts on PET-MAD, where later ones have 112."], "first_starts_that_became_something_else_on_PET-MAD": {"MoO2* + acac*": 4, "MoHO2(CH3C(O)CC(CH3)O)*": 1, "MoO3(CH3CCHC(CH3)O)*": 1, "MoO2(CH3C(O)CC(CH2)O)* + 2 H*": 1, "others": 1}, "formation_energy_eV": {"reaction": "Mo(solid) + 5 CH4(g) + 4 H2O(g) → MoO2(acac)* + 10.5 H2(g)", "rev-vdW-DF2": -0.26, "r²SCAN+rVV10": -0.05, "optB88-vdW": -0.55, "RPBE": 3.08, "range": "3.63 eV, 369% of their mean size (0.50 eV without RPBE)", "signs": "differ, but only by RPBE's"}, "in_rev-vdW-DF2": {"bonded": "Mo to 7 Mo; C to 2 Mo; O to 1 Mo (×2); C to 1 Mo; O to 2 Mo (×2)", "bonds_to_the_slab_Å": {"Mo1–Mo(s)": [2.58, 2.81, 2.83, 2.88, 3.03, 3.13, 3.16], "C6–Mo(s)": [2.34, 2.66], "O7–Mo(s)": [2.2], "C10–Mo(s)": [2.28], "O15–Mo(s)": [2.15], "O16–Mo(s)": [2.01, 2.13], "O17–Mo(s)": [2.08, 2.1]}, "own_bonds_Å": {"C2–C6": 1.52, "Mo1–O7": 2.13, "C6–O7": 1.43, "C6–C8": 1.46, "C8–C10": 1.39, "C10–C11": 1.5, "Mo1–O15": 2.1, "C10–O15": 1.37, "Mo1–O16": 2.01, "Mo1–O17": 2.02}, "bader_charge_e": -2.41, "bader_charges_e": {"Mo1": 1.24, "C2": -0.01, "C6": 0.21, "O7": -1.07, "C8": -0.1, "C10": 0.39, "C11": 0.04, "O15": -1.08, "O16": -1.06, "O17": -1.07}, "work_function_eV": {"clean": 4.27, "with_it": 4.0}, "d_band_centre_of_the_bonded_atoms_when_clean_eV": -0.16, "largest_move_of_a_slab_atom_Å": 0.26, "wavenumbers_cm-1": "80 106 122 136 155 173 185 193 197 215 249 256 282 297 314 325 396 404 415 442 452 488 524 538 562 655 797 828 858 936 981 999 1016 1043 1171 1190 1298 1339 1356 1393 1407 1422 1428 1508 2858 2917 2925 2989 2996 3024 3030", "poses_and_their_eV_above_it_on_the_structures_mesh": [["Mo to 7 Mo; C to 2 Mo; O to 1 Mo (×2); C to 1 Mo; O to 2 Mo (×2)", 0.0], ["Mo to 7 Mo; C to 1 Mo; O to 1 Mo (×2); C to 2 Mo (×2); O to 2 Mo (×2)", 0.03], ["Mo to 7 Mo; C to 2 Mo (×2); O to 1 Mo (×2); C to 1 Mo; O to 2 Mo (×2)", 0.03], ["Mo to 7 Mo; C to 1 Mo; O to 1 Mo (×2); C to 2 Mo (×2); O to 2 Mo (×2)", 0.05]], "structure_Å": "Mo1 0.00 0.00 1.08; C2 -3.02 -2.94 2.50; H3 -2.56 -3.87 2.12; H4 -4.12 -3.07 2.50; H5 -2.72 -2.80 3.56; C6 -2.56 -1.74 1.68; O7 -1.14 -1.69 1.70; C8 -3.23 -0.49 2.05; H9 -4.31 -0.60 2.21; C10 -2.73 0.76 2.39; C11 -3.49 1.75 3.22; H12 -3.28 2.78 2.89; H13 -3.19 1.66 4.27; H14 -4.57 1.57 3.15; O15 -1.43 1.12 2.13; O16 0.84 1.81 1.24; O17 1.37 -1.47 1.25; Mo(s) -0.01 -0.05 -1.50; Mo(s) -2.27 -1.35 -0.60; Mo(s) 2.29 -1.37 -0.60; Mo(s) 0.04 2.52 -0.59; Mo(s) 0.04 -2.64 0.11; Mo(s) -2.36 1.27 0.19; Mo(s) 2.38 1.27 0.07; Mo(s) -4.42 -2.66 0.02"}, "run_times": ["a search for a fragment's poses with the learned potential PET-MAD (125 atoms): 828 s on 16 vCPUs (AMD EPYC).", "relaxations with a learned potential, and not DFT (125 atoms): 32 s on one shared H100.", "rev-vdW-DF2 relaxation of a slab, 5 runs (108 to 125 atoms): 110 to 2,001 s each on 16 vCPUs (AMD EPYC, Intel Xeon).", "rev-vdW-DF2 single point on a slab, with a search for lower electronic states, 4 runs (108 to 125 atoms): 54 to 1,400 s each on 16 vCPUs (AMD EPYC, Intel Xeon).", "r²SCAN+rVV10 single point on a slab, with a search for lower electronic states, 2 runs (108 to 125 atoms): 330 to 391 s each on 16 vCPUs (AMD EPYC, Intel Xeon).", "optB88-vdW single point on a slab, with a search for lower electronic states, 2 runs (108 to 125 atoms): 64 to 102 s each on 16 vCPUs (AMD EPYC).", "RPBE single point on a slab, with a search for lower electronic states, 2 runs (108 to 125 atoms): 70 to 80 s each on 16 vCPUs (AMD EPYC).", "rev-vdW-DF2 force constants of an adsorbate by finite differences in the DFT code, 3 runs (125 atoms): 1,514 to 4,358 s each on 16 vCPUs (AMD EPYC, Intel Xeon)."]}